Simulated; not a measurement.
{"material": "amorphous SiO₂/largely crystalline HfO₂ with an oxide layer of 50% Ga and 50% Zr", "family": "dipole layers between amorphous silica and largely crystalline hafnia", "design": {"dopant": "Zr", "codopant": "Ga", "share": 50}, "added_cations_1e14_per_cm2": {"Ga": 3.63, "Zr": 3.63}, "method": "Learned potentials made this structure. NEP89 quenched the two films, and PET-MAD relaxed them, and then, with every mass set to 25 u, melted the middle of the stack at 5000 K, held it at 3200 K for 4.5 ps, cooled it to 1400 K in 9 ps and then to 100 K, and relaxed it. r²SCAN at 500 eV (PAW, Γ point, dipole correction) then relaxed it for up to 12 steps, towards 0.12 eV/Å. Atoms tagged 0 stayed where the potentials put them, and those tagged 2 moved as one body. The undoped stacks' and crystalline oxides' values were calculated beforehand in the DFT code, with the same PAW files. A threshold shift is the vacuum step of a blank, which is the same stack with a layer of HfO₂, less this stack's.", "check_against_measurements": "This method missed its check: for six elements, differences between mean shifts were 0.32 V off, where 0.25 was allowed and predicting no change gives 0.44. That supports a large change's direction, and not its size. The other quantities are unchecked. No measured shift was compared for Ga. No measured shift was compared for Zr.", "limits": "There is no silicon channel, gate metal or fixed charge, and the layer was put at the interface by hand. The potentials have no explicit long-range electrostatics. PET-MAD's energies favour large dipoles more than r²SCAN's do, so it probably exaggerates differences between layers. The slab's free faces can set its gap. The melt's height is fixed by an assumed volume for each oxide, which the added thickness mostly repeats.", "note": "This is one small glass. Its step scatters from glass to glass by 0.6 to 1.2 V, depending on the layer, so only the mean of many is a prediction. A state's shares are as the DFT code divides it among the atoms, and another division would give other shares.", "zero_of_the_shifts": "The blank only adds HfO₂ to HfO₂, which should shift nothing, yet its vacuum step lies 0.26 ± 0.05 V from that of the stack with no layer, for an unknown cause. So the zero of these shifts is unsure by about that much, and those from the blank were mostly more negative than the measured ones.", "threshold_shift_of_all_cells_V": {"mean": 0.006, "standard_error": 0.062, "cells": 125, "mean_from_the_stack_with_no_layer": 0.278}, "r2SCAN": {"vacuum_step_hafnia_less_silica_eV": -1.283, "slab_gap_eV": 4.093, "highest_filled_state_shares": {"O": 0.95, "Si": 0.0, "Hf": 0.01, "Ga": 0.01, "Zr": 0.02}, "lowest_empty_state_shares": {"O": 0.4, "Si": 0.0, "Hf": 0.54, "Ga": 0.0, "Zr": 0.07}, "threshold_shift_V": 0.515, "largest_force_left_eV_per_angstrom": 0.201, "dopants": {"Ga": {"effective_coordination_number": 4.28, "oxygen_bond_angstrom": 1.881, "share_of_its_oxygens_on_Si": 0.17, "share_of_its_oxygens_on_Hf": 0.61}, "Zr": {"effective_coordination_number": 4.74, "oxygen_bond_angstrom": 2.048, "share_of_its_oxygens_on_Si": 0.21, "share_of_its_oxygens_on_Hf": 0.58}}, "Si_O_Si_bridges": 43, "oxygens_on_one_Si": 10, "O_O_bonds": 0}, "structure_from_the_learned_potentials": {"cell_angstrom": [10.5, 10.5, 29.0], "elements": "O Si Si O O Si Si O O Si O O O O O O Si Si O O O O O Si O O O O O Si O O Si Si Si O O O O O Si O Si O O Si O Si O O O O O O Si Si Si O Si O Si O O O O O Si Si Si O O O O O Hf O O O O O Hf O Hf O Hf O O O O Hf O O O O O Hf O Hf Hf O Hf O O Hf Hf O O O O Hf O O Hf O O Hf Hf O Hf Hf O Hf Hf O O O Hf O O O O Hf O Hf O O Hf Hf O O O O O O Ga Ga O Zr Zr O O O Zr O O O Ga O O O Zr O O O Ga O", "tags": "1000100101101101111100110000111110100111001011001001100111001011001001112222122121212212112222211222212112121122122112121111112121122112221111111111111111111111111111", "positions_angstrom": [[1.053, 3.385, 10.771], [0.858, 0.258, 6.612], [0.683, 7.931, 6.264], [0.767, 7.976, 7.894], [6.879, 5.816, 11.42], [5.648, 7.048, 6.518], [1.409, 3.101, 6.677], [6.236, 9.856, 17.921], [6.904, 7.275, 5.466], [3.202, 1.211, 12.058], [0.171, 9.191, 12.2], [8.52, 2.298, 8.139], [5.575, 3.392, 12.833], [4.855, 0.962, 12.29], [2.857, 6.079, 7.984], [2.625, 10.222, 12.151], [2.656, 6.204, 12.283], [6.171, 2.031, 12.181], [8.299, 7.84, 10.713], [1.899, 8.749, 10.172], [10.346, 3.455, 6.419], [1.143, 9.414, 5.73], [8.661, 5.184, 17.021], [9.702, 10.182, 11.29], [4.306, 6.373, 5.862], [8.108, 4.556, 6.918], [7.948, 8.412, 7.551], [8.141, 2.042, 5.666], [8.092, 10.092, 11.582], [7.775, 2.737, 9.583], [9.65, 5.742, 11.494], [2.327, 6.112, 10.679], [5.463, 6.63, 11.422], [8.178, 8.204, 5.93], [7.154, 8.925, 10.923], [1.36, 10.481, 8.135], [1.685, 6.778, 5.736], [2.98, 1.76, 10.534], [6.47, 9.475, 9.559], [2.22, 7.729, 12.685], [8.206, 0.493, 6.22], [6.148, 6.028, 7.667], [10.199, 2.842, 11.466], [6.993, 0.261, 7.315], [3.491, 3.962, 15.257], [1.751, 8.954, 11.777], [1.627, 2.932, 8.264], [8.802, 3.104, 6.743], [10.048, 9.725, 9.759], [5.395, 8.51, 7.248], [6.852, 3.969, 9.169], [8.999, 3.228, 10.476], [4.76, 6.471, 9.943], [9.749, 0.4, 6.734], [2.838, 5.842, 6.39], [2.27, 3.022, 9.769], [8.353, 6.232, 10.762], [5.909, 8.213, 11.727], [6.639, 9.308, 7.983], [1.596, 1.596, 6.044], [7.366, 4.341, 16.604], [2.412, 4.269, 6.104], [4.307, 6.143, 12.472], [6.79, 1.947, 10.661], [9.667, 7.594, 5.74], [8.064, 9.692, 5.225], [3.369, 5.729, 9.498], [0.899, 9.18, 8.985], [7.376, 5.182, 8.235], [8.439, 5.922, 9.164], [10.186, 1.204, 11.58], [3.465, 4.111, 9.618], [4.644, 6.606, 21.964], [4.314, 8.355, 23.775], [3.165, 10.106, 23.349], [7.123, 4.856, 23.728], [9.975, 6.732, 14.162], [9.567, 8.358, 23.772], [7.166, 10.109, 21.769], [8.616, 8.121, 19.405], [0.502, 1.356, 22.242], [0.574, 6.611, 18.148], [5.758, 4.855, 22.25], [8.884, 10.262, 18.233], [3.168, 3.105, 23.346], [1.871, 4.861, 23.725], [3.625, 9.84, 17.837], [7.171, 6.6, 21.767], [4.096, 3.115, 18.122], [7.428, 10.102, 19.659], [4.642, 3.106, 21.956], [4.64, 10.108, 21.964], [9.893, 6.609, 21.959], [1.869, 1.356, 23.715], [9.566, 4.861, 23.775], [2.22, 10.083, 19.678], [3.385, 1.248, 19.566], [8.422, 6.606, 23.352], [5.756, 1.358, 22.253], [9.564, 1.352, 23.77], [8.42, 3.107, 23.357], [5.208, 1.653, 15.772], [1.916, 3.11, 21.762], [2.355, 3.135, 19.547], [4.92, 4.958, 18.359], [7.172, 3.106, 21.77], [0.895, 1.439, 20.121], [9.892, 3.11, 21.966], [0.826, 4.829, 20.106], [10.174, 8.564, 14.787], [9.886, 10.106, 21.954], [7.125, 8.355, 23.72], [10.219, 4.658, 18.284], [1.916, 10.103, 21.762], [1.92, 6.605, 21.762], [7.679, 3.027, 19.69], [7.484, 6.522, 19.744], [4.311, 1.36, 23.774], [4.837, 8.248, 18.516], [3.168, 6.605, 23.35], [1.368, 3.577, 17.902], [4.737, 1.234, 17.997], [10.235, 8.524, 18.137], [3.374, 4.883, 19.819], [8.661, 4.905, 19.738], [7.504, 3.506, 15.22], [0.507, 4.86, 22.248], [0.044, 2.685, 15.407], [1.873, 8.358, 23.719], [9.631, 10.424, 14.332], [0.814, 8.387, 20.056], [8.42, 10.105, 23.351], [7.122, 1.36, 23.73], [5.329, 3.501, 14.845], [6.073, 8.428, 20.157], [4.313, 4.852, 23.769], [0.506, 8.359, 22.244], [5.754, 8.357, 22.25], [9.34, 2.802, 18.436], [6.09, 1.342, 19.659], [6.056, 4.817, 20.098], [8.562, 1.237, 20.224], [6.202, 6.689, 18.238], [5.837, 4.963, 16.269], [2.561, 9.934, 16.186], [7.725, 9.842, 16.564], [2.603, 2.022, 13.306], [1.999, 2.654, 15.16], [8.911, 1.789, 14.661], [6.775, 3.503, 17.93], [3.812, 9.721, 14.889], [3.658, 6.626, 18.051], [2.126, 6.568, 19.59], [7.079, 1.385, 13.374], [1.164, 8.755, 16.094], [9.022, 8.454, 16.434], [10.013, 1.149, 18.886], [0.845, 10.251, 18.234], [9.939, 3.456, 12.945], [6.655, 9.287, 15.165], [5.48, 0.073, 14.442], [7.957, 1.093, 16.179], [3.362, 8.347, 19.913], [1.757, 5.188, 13.12], [10.395, 5.331, 13.1], [2.532, 1.248, 16.406]]}, "structure_after_r2SCAN": {"cell_angstrom": [10.5, 10.5, 29.0], "elements": "O Si Si O O Si Si O O Si O O O O O O Si Si O O O O O Si O O O O O Si O O Si Si Si O O O O O Si O Si O O Si O Si O O O O O O Si Si Si O Si O Si O O O O O Si Si Si O O O O O Hf O O O O O Hf O Hf O Hf O O O O Hf O O O O O Hf O Hf Hf O Hf O O Hf Hf O O O O Hf O O Hf O O Hf Hf O Hf Hf O Hf Hf O O O Hf O O O O Hf O Hf O O Hf Hf O O O O O O Ga Ga O Zr Zr O O O Zr O O O Ga O O O Zr O O O Ga O", "tags": "1000100101101101111100110000111110100111001011001001100111001011001001112222122121212212112222211222212112121122122112121111112121122112221111111111111111111111111111", "positions_angstrom": [[1.173, 3.318, 10.733], [0.858, 0.258, 6.612], [0.683, 7.931, 6.264], [0.767, 7.976, 7.894], [6.971, 5.827, 11.368], [5.648, 7.048, 6.518], [1.409, 3.101, 6.677], [7.143, 10.164, 17.636], [6.904, 7.275, 5.466], [3.397, 1.251, 11.925], [0.309, 9.254, 12.201], [8.52, 2.298, 8.139], [5.848, 3.467, 12.562], [5.042, 0.985, 12.17], [2.857, 6.079, 7.984], [2.758, 10.276, 12.088], [2.768, 6.21, 12.293], [6.353, 2.04, 12.027], [8.398, 7.837, 10.666], [1.941, 8.748, 10.139], [10.346, 3.455, 6.419], [1.143, 9.414, 5.73], [9.448, 5.386, 16.502], [9.753, 10.195, 11.309], [4.306, 6.373, 5.862], [8.108, 4.556, 6.918], [7.948, 8.412, 7.551], [8.141, 2.042, 5.666], [8.161, 10.032, 11.632], [7.825, 2.757, 9.543], [9.765, 5.738, 11.404], [2.398, 6.099, 10.698], [5.548, 6.623, 11.388], [8.178, 8.204, 5.93], [7.236, 8.896, 10.904], [1.36, 10.481, 8.135], [1.685, 6.778, 5.736], [3.138, 1.703, 10.366], [6.525, 9.46, 9.565], [2.295, 7.753, 12.666], [8.206, 0.493, 6.22], [6.148, 6.028, 7.667], [10.28, 2.849, 11.366], [6.993, 0.261, 7.315], [4.124, 4.155, 14.934], [1.897, 8.997, 11.733], [1.627, 2.932, 8.264], [8.802, 3.104, 6.743], [10.078, 9.743, 9.782], [5.395, 8.51, 7.248], [6.852, 3.969, 9.169], [9.066, 3.257, 10.416], [4.811, 6.481, 9.922], [9.749, 0.4, 6.734], [2.838, 5.842, 6.39], [2.378, 2.99, 9.706], [8.446, 6.228, 10.713], [6.0, 8.196, 11.718], [6.639, 9.308, 7.983], [1.596, 1.596, 6.044], [8.095, 4.615, 16.133], [2.412, 4.269, 6.104], [4.406, 6.161, 12.452], [6.924, 1.824, 10.516], [9.667, 7.594, 5.74], [8.064, 9.692, 5.225], [3.414, 5.732, 9.486], [0.899, 9.18, 8.985], [7.376, 5.182, 8.235], [8.479, 5.912, 9.119], [10.193, 1.224, 11.612], [3.536, 4.116, 9.572], [5.589, 6.852, 21.46], [5.259, 8.601, 23.271], [4.111, 10.352, 22.845], [8.068, 5.102, 23.225], [10.163, 6.759, 14.002], [10.512, 8.605, 23.268], [8.111, 10.355, 21.266], [9.519, 8.43, 19.022], [1.447, 1.602, 21.739], [1.44, 6.837, 17.675], [6.704, 5.101, 21.747], [9.926, 10.534, 17.747], [4.114, 3.351, 22.843], [2.816, 5.107, 23.221], [4.568, 10.185, 17.369], [8.117, 6.846, 21.264], [4.951, 3.366, 17.677], [8.441, 10.306, 19.198], [5.587, 3.352, 21.452], [5.585, 10.354, 21.461], [10.838, 6.855, 21.456], [2.814, 1.602, 23.211], [10.512, 5.107, 23.272], [3.204, 10.314, 19.194], [4.305, 1.52, 19.156], [9.367, 6.852, 22.848], [6.702, 1.604, 21.75], [10.51, 1.598, 23.267], [9.365, 3.353, 22.854], [5.74, 1.755, 15.547], [2.861, 3.356, 21.259], [3.236, 3.398, 18.999], [5.765, 5.226, 17.91], [8.117, 3.352, 21.267], [1.812, 1.65, 19.551], [10.837, 3.356, 21.463], [1.73, 5.028, 19.566], [10.621, 8.576, 14.461], [10.831, 10.352, 21.45], [8.07, 8.602, 23.217], [11.057, 4.927, 17.75], [2.861, 10.349, 21.258], [2.866, 6.851, 21.259], [8.563, 3.302, 19.219], [8.356, 6.811, 19.236], [5.256, 1.606, 23.271], [5.753, 8.528, 18.002], [4.114, 6.851, 22.846], [2.223, 3.839, 17.3], [5.75, 1.489, 17.69], [11.121, 8.745, 17.654], [4.248, 5.14, 19.34], [9.558, 5.206, 19.22], [8.128, 3.722, 14.777], [1.452, 5.106, 21.744], [0.447, 2.885, 15.19], [2.818, 8.604, 23.216], [9.75, 10.422, 14.341], [1.734, 8.637, 19.564], [9.365, 10.351, 22.847], [8.068, 1.606, 23.226], [5.903, 3.588, 14.588], [6.993, 8.625, 19.668], [5.258, 5.098, 23.266], [1.451, 8.606, 21.74], [6.7, 8.603, 21.747], [10.212, 3.087, 17.982], [7.028, 1.677, 19.336], [6.963, 5.1, 19.62], [9.484, 1.503, 19.754], [7.075, 6.937, 17.73], [6.545, 5.201, 15.83], [3.036, 10.167, 15.931], [8.535, 10.087, 16.018], [2.816, 2.235, 13.02], [2.444, 3.042, 14.897], [9.366, 1.99, 14.45], [7.579, 3.786, 17.487], [4.22, 9.74, 14.606], [4.513, 6.899, 17.565], [3.02, 6.823, 19.083], [7.306, 1.491, 13.229], [1.668, 8.87, 15.646], [9.617, 8.516, 16.208], [10.885, 1.454, 18.414], [1.949, 10.326, 17.645], [10.056, 3.487, 12.826], [7.098, 9.372, 15.085], [5.891, 0.096, 14.297], [8.41, 1.425, 16.057], [4.307, 8.594, 19.416], [1.9, 5.176, 13.161], [10.519, 5.32, 13.008], [2.921, 1.459, 15.784]]}, "run_times": ["melt and quench of 2 cells with the learned potential PET-MAD, 64 runs (166 atoms): 2,154 to 4,766 s each on 4 vCPUs (AMD EPYC, Intel Xeon).", "r²SCAN relaxation, 128 runs (166 atoms): 99 to 749 s each on 16 vCPUs (AMD EPYC, Intel Xeon).", "HSE06 single point, 4 runs (166 atoms): 464 to 892 s each on 16 vCPUs (AMD EPYC, Intel Xeon)."]}